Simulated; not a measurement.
{"formula": "ZnSnF6", "space_group": "Fm-3m", "property": "spin–orbit splittings at the band edges", "method": {"name": "r²SCAN with spin–orbit coupling", "program": "dft", "known_error": "In our tests on 11 semiconductors with no atom heavier than tellurium, r²SCAN's split-off energies were typically 5% under the measured ones (in Carrier and Wei, arXiv:cond-mat/0403409), while its gaps are usually too narrow, and its spin splittings have had only one test against measurement (Sakano et al., arXiv:1205.3005)."}, "notes": ["The bands, and so the gap, were made self-consistent with spin–orbit coupling, with no atom moved.", "The crystal has an inversion, which with time reversal keeps every level twofold, so no band's spins are split.", "The remaining notes are on the crystal's structure and ground state.", "The gap of a halide in r²SCAN is typically 25 to 35% too narrow, by our tests."], "caution": "The crystal's structure or ground state is in some doubt; see the notes after the results.", "structure": {"cell": {"a": 7.951}, "sites": [["Zn", "4a", 0, 0, 0], ["Sn", "4b", 0.5, 0.5, 0.5], ["F", "24e", 0.2526, 0, 0]], "relaxed_in": "r²SCAN", "starting_structure": "a calculated one from the Open Quantum Materials Database"}, "values": {"r²SCAN_gap_without_the_coupling_eV": 4.38, "r²SCAN_gap_with_the_coupling_eV": 4.37, "valence_top_at": "Γ", "conduction_bottom_at": "Γ", "valence_spin_splitting_meV": 0, "valence_spin_splitting_coefficient_α_eV_Å": 0, "conduction_spin_splitting_meV": 0, "conduction_spin_splitting_coefficient_α_eV_Å": 0}, "ground_state": {"method": "r²SCAN", "program": "dft", "energy_above_hull_meV_per_atom": 22, "magnetic_order": "none"}, "notes_on_the_results": {"notes": ["Without the coupling, neither edge is a threefold level that lies clear of the other bands, so no split-off energy is given.", "The remaining notes are on the crystal's structure and ground state.", "The crystal lies 22 meV per atom above another structure of this formula, one from the Materials Project in space group R-3."]}, "run_times": {"this_property": ["r²SCAN+SOC single point with band energies (8 atoms, 4×4×4 k-mesh, with a search for the band edges over many further k-points): 6 s on 16 vCPUs (AMD EPYC)."]}}